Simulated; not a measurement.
{"title": "Electromigration barriers: the La adatom on LaSi2(101)", "crystal": {"formula": "LaSi2", "structure": "ThSi2 type", "space group": "I4_1/amd (141)", "r²SCAN conventional cell's edges in Å, and its angles": [4.376, 4.376, 13.696, 90.0, 90.0, 90.0]}, "face": "A bare cut whose top atoms have shifted to the lowest form that was found within its own cell. The learned potentials PET-MAD and PET-OMat searched each of this plane's 6 cuts for such forms, and DFT relaxed their lowest few. Such a form can have a whole layer shifted, or atoms exchanged. Another cut was the lowest before that search, but in deeper slabs this form lies 0.20 J/m² (about 20% of the plane's surface energy) under it in r²SCAN. The lower one is richer in Si, so their order is that for a stoichiometric bulk's chemical potentials at 300 °C, and can reverse in a bulk that is short of Si. There was no search for a wider reconstruction. It has Si outermost. Those cuts are all between whole layers. A face with only part of its top layer wasn't among them, and can be lower.", "method": "Plane-wave PAW DFT, in a periodic slab of 136 atoms, 10.2 Å thick, with its lowest layers held, about 15 Å of vacuum and a dipole correction, at the perfect crystal's lattice at 0 K, with no spin–orbit coupling or zero-point energy. The learned potential PET-MAD proposed the starting structures, and gives none of the values. Structures and vibrations are r²SCAN's, without spin, with 0.25 eV of Gaussian smearing and k-points about 0.19 Å⁻¹ apart. Energies are single points on an interpolated mesh that is twice as fine, extrapolated from 0.15 eV of smearing to none, each with a search for lower electronic and magnetic states at 0.36 Å⁻¹. PBEsol and RPBE take those structures, scaled to their own volumes of the crystal. The smooth cutoff's middle is 360 eV in r²SCAN and 360 eV in the others. In our usual cell, of 85 sites, the defect came too near its own image, so the whole search was repeated in this wider one. Forms or routes that had seemed lower in a narrower cell were then tried in this one by DFT, where they fitted, which gave nothing lower by over 0.03 eV (in runs that aren't listed here). The runs below include every cell's, and our tests of size began from the usual cells. The chemical potentials come from a bulk cell of 96 sites. The vibrations of form 2, form 3, form 4 and form 5 were run separately, in 81 minutes on an H100, and aren't among its listed runs.", "lab_check": "This method missed its lab check. The main method differed from 11 measured barriers of a metal's own adatom, on faces of Al, Cu, Ir, Rh and W, by 22% on average (9 too high), and gave no value for 1 more. Our limit for passing is 20%. Vacancies, formation energies and compounds' faces are unchecked.", "our_tests": "In r²SCAN, on pure metals, larger slabs moved 47 defects' easiest barriers on average by 5% of their mean size (0.29 eV at most, and 8 by over 10%), their formation energies by 10% (0.22 eV, and 22), and 39 activation energies by 4% (0.28 eV, and 7). Denser k-points moved barriers and activation energies by under 1% on average, and δD's prefactor by up to twofold. Compounds' faces weren't tested so. A search can miss a lower form or route. ", "about": "As this defect travels it carries 1 La atom with it. A migration barrier is the highest saddle of the lowest route found on which the defect advances without end, over the lowest form that has the same atoms, which needn't lie on that route. How much it carries depends on its number too, so the activation energy adds its formation energy, with atoms taken from or given to the bulk. That is an effective energy at 300 °C, with the chemical potentials that the bulk's single defects set at the exact composition. δD is its number per area in equilibrium, with its vibrations' entropy, times its diffusion coefficient and an atom's volume, on a terrace with no steps or thermal expansion. Neither δD nor the activation energy is given where it forms for under 0.15 eV in this slab, since a face with so cheap a defect wouldn't stay in this form. Rates are from classical harmonic transition-state theory, with the forms in equilibrium with each other, and are poor for barriers under about 0.15 eV. All methods use r²SCAN's vibrations of all the free atoms, in which any mode under 0.7 THz counts as that, but for a saddle's unstable one. Diffusion is that of a walk on the listed hops. A hop with no prefactor of its own takes that of r²SCAN's limiting one, and a form with no vibrations of its own takes the entropy of r²SCAN's lowest. The walk's count of parallel paths can be threefold off. The temperatures stand for a working chip, an accelerated test and the hottest step in making its wiring, at zero pressure. The current's force isn't calculated here. Lengths are in Å, volumes in Å³, charges in e and moments in μB. Bader charges are rough, and are left out where the program found their basins unstable. In r²SCAN the La adatom on (101) rests at 0 K as La on Si's site and Si adatom, which is 0.43 eV lower, and its barrier counts from there.", "search": {"about": "The potential tried the extra atom's hops, alone and in exchange with a neighbour. The defect could have at most two further misplaced atoms or empty sites, within about 5 Å, and no deeper than 1.6 Å. That width left out its displaced neighbours. A second search, from another seed, went on from the first. It sought no saddle over 7 eV. r²SCAN screened the likely hops by single points, and refined the lowest routes by climbing-image elastic bands.", "on the potential": {"forms": 44, "elastic bands": 727}, "in r²SCAN": {"single points": 41, "relaxations": 16, "elastic bands": 18}}, "effective formation energy of its lowest form, eV": {"r²SCAN": 1.14, "PBEsol": 1.56, "RPBE": 1.18, "spread": "0.42 eV, or 33% of their mean size"}, "supercell": [[8.7528, -14.378, 0.0], [8.7528, 14.378, 0.0], [0.0, 0.0, 26.0]], "top layers of the clean face, in r²SCAN": {"Si": {"mean Bader charge": -0.36}}, "forms, with energies over each method's lowest": [{"form": 1, "energy, eV": {"r²SCAN": 0.0, "PBEsol": 0.0, "RPBE": 0.05}, "in r²SCAN": {"parts": [{"part": "La on Si's site", "site's depth under the top": 0.0, "neighbours": {"Si": "2 at 3.04, 1 at 3.06, 2 at 3.14, 1 at 3.19, 1 at 3.50"}, "Bader charge": 1.5}, {"part": "Si adatom", "height over the top": 0.57, "straight beneath": "no atom", "neighbours": {"Si": "1 at 2.36, 1 at 2.41", "La": "1 at 3.06, 1 at 3.22"}, "Bader charge": -0.43}], "the parts' distances from each other, from an antisite's lattice site": [3.14], "other atoms far off any site, with that distance": [["La", 0.99], ["Si", 0.93]], "structure": {"elements, in order": "Si32La24Si64La17", "positions": [[4.3764, 1.552, 7.1868], [4.3764, 3.7763, 7.8976], [10.941, -9.5645, 8.229], [10.941, -7.3402, 8.9397], [8.7528, 1.552, 7.1868], [8.7528, 3.7763, 7.8976], [6.5646, 4.8135, 8.229], [6.5646, 7.0378, 8.9397], [10.941, 8.741, 7.1868], [2.1882, -3.4127, 7.8976], [8.7528, 12.0025, 8.229], [8.7528, 14.2268, 8.9397], [10.941, -5.637, 7.1868], [10.941, -3.4127, 7.8976], [8.7528, -2.3755, 8.229], [8.7528, -0.1512, 8.9397], [13.1292, 1.552, 7.1868], [13.1292, 3.7763, 7.8976], [10.941, 4.8135, 8.229], [10.941, 7.0378, 8.9397], [6.5646, -5.637, 7.1868], [6.5646, -3.4127, 7.8976], [4.3764, -2.3755, 8.229], [4.3764, -0.1512, 8.9397], [6.5646, 8.741, 7.1868], [15.3174, -3.4127, 7.8976], [13.1292, -2.3755, 8.229], [13.1292, -0.1512, 8.9397], [8.7528, -12.826, 7.1868], [8.7528, -10.6017, 7.8976], [6.5646, -9.5645, 8.229], [6.5646, -7.3402, 8.9397], [4.3764, 6.5917, 6.5], [2.1882, 1.9981, 9.6265], [4.3764, 5.2596, 10.6687], [8.7528, 6.5917, 6.5], [6.5646, 1.9981, 9.6265], [8.7528, 5.2596, 10.6687], [2.1882, -0.5973, 6.5], [8.7528, 9.1871, 9.6265], [2.1882, -1.9294, 10.6687], [10.941, -0.5973, 6.5], [8.7528, -5.1909, 9.6265], [10.941, -1.9294, 10.6687], [13.1292, 6.5917, 6.5], [10.941, 1.9981, 9.6265], [13.1292, 5.2596, 10.6687], [6.5646, -0.5973, 6.5], [4.3764, -5.1909, 9.6265], [6.5646, -1.9294, 10.6687], [15.3174, -0.5973, 6.5], [13.1292, -5.1909, 9.6265], [15.3174, -1.9294, 10.6687], [8.7528, -7.7863, 6.5], [15.3174, 1.9981, 9.6265], [8.7528, -9.1184, 10.6687], [4.3775, 0.2889, 11.3087], [4.3902, 2.514, 12.0726], [2.1972, 3.4984, 12.3572], [10.9343, -8.6922, 13.1031], [10.9782, -8.3336, 15.5296], [4.3889, 1.2547, 16.0553], [2.136, 2.1615, 16.3246], [8.7552, 0.2839, 11.3055], [8.7642, 2.5122, 12.0526], [6.5885, 3.507, 12.4095], [6.5673, 5.7377, 13.0451], [6.6834, 6.1626, 15.4656], [8.7822, 1.1943, 15.8961], [6.6294, 2.0123, 16.5967], [4.7213, 6.7893, 16.8029], [10.9548, 7.4848, 11.3186], [10.9491, 9.7039, 12.0911], [8.7488, 10.6969, 12.4226], [8.7533, 12.917, 13.0711], [8.7866, 13.3566, 15.5092], [10.9924, 8.3771, 15.9969], [8.8115, 9.231, 16.5218], [15.2819, -0.4225, 16.6655], [10.9489, -6.9222, 11.3178], [10.9406, -4.7028, 12.0776], [8.7517, -3.6966, 12.4064], [8.753, -1.4671, 13.0435], [8.7732, -1.0633, 15.4661], [10.8141, -6.1073, 16.136], [8.7823, -4.9744, 16.5353], [6.6411, -0.3908, 16.6756], [13.1266, 0.278, 11.3017], [13.1102, 2.5013, 12.0485], [10.9387, 3.514, 12.4219], [10.9431, 5.7425, 13.044], [10.9126, 6.135, 15.476], [13.1132, 1.1811, 15.8919], [10.9566, 1.9645, 16.638], [8.8659, 6.8089, 16.6842], [6.5539, -6.885, 11.3094], [6.568, -4.6811, 12.0879], [4.3824, -3.6914, 12.4428], [4.3654, -1.4533, 13.0609], [4.328, -0.9775, 15.5103], [6.7225, -5.9701, 15.9179], [4.4784, -5.1545, 16.6082], [2.1996, -0.2863, 16.7623], [6.5614, 7.4797, 11.3098], [6.5545, 9.6936, 12.0771], [13.1215, -3.7097, 12.4331], [13.1336, -1.4749, 13.0385], [13.128, -1.0823, 15.4669], [6.5357, 8.4158, 15.9784], [13.0736, -5.2189, 16.6494], [10.9669, -0.4415, 16.6467], [8.7501, -14.1166, 11.3016], [8.7478, -11.8881, 11.9973], [15.2828, 3.4721, 12.3657], [6.5454, -8.6772, 12.9794], [6.6625, -8.2497, 15.322], [8.6925, -13.1598, 15.9992], [15.2651, 1.99, 16.6376], [13.9265, 6.9568, 17.0908], [10.6778, -10.0333, 17.2089], [2.1837, 0.7067, 13.613], [4.4592, 4.0393, 14.9566], [6.5573, 0.7037, 13.6407], [8.7605, 4.0056, 14.9136], [8.7516, 7.8877, 13.637], [2.1874, -3.1853, 14.9397], [8.7701, -6.5099, 13.6616], [10.9272, -3.1885, 14.9214], [10.9432, 0.6863, 13.6247], [13.1176, 4.0066, 14.8998], [4.4143, -6.5228, 13.7366], [6.5429, -3.0981, 14.9349], [13.0921, -6.5284, 13.7028], [15.3367, -3.1662, 14.9603], [15.31, 0.6868, 13.6329], [8.7131, -10.451, 14.6944], [8.6172, -7.8081, 17.6041]]}}}, {"form": 2, "energy, eV": {"r²SCAN": 0.08, "PBEsol": 0.0, "RPBE": 0.0}, "in r²SCAN": {"parts": [{"part": "La on Si's site", "site's depth under the top": 0.0}, {"part": "Si adatom", "height over the top": 1.52, "straight beneath": "no atom", "neighbours": {"Si": "2 at 2.41, 1 at 2.44"}}], "the parts' distances from each other, from an antisite's lattice site": [3.6], "other atoms far off any site, with that distance": [["La", 0.99]], "its vibrations' entropy over form 1's, in k": -0.6, "its share of these defects at 300 °C": 0.09}}, {"form": 3, "energy, eV": {"r²SCAN": 0.13, "PBEsol": 0.18, "RPBE": 0.09}, "in r²SCAN": {"parts": [{"part": "La on Si's site", "site's depth under the top": 0.0}, {"part": "Si adatom", "height over the top": 1.54, "straight beneath": "no atom", "neighbours": {"Si": "1 at 2.40, 1 at 2.42, 1 at 2.44"}}], "the parts' distances from each other, from an antisite's lattice site": [3.59], "other atoms far off any site, with that distance": [["Si", 1.02], ["La", 0.98]], "its vibrations' entropy over form 1's, in k": -1.1, "its share of these defects at 300 °C": 0.02}}, {"form": 4, "energy, eV": {"r²SCAN": 0.14, "PBEsol": 0.07, "RPBE": 0.14}, "in r²SCAN": {"parts": [{"part": "Si vacancy", "site's depth under the top": 0.0}, {"part": "Si adatom", "height over the top": 1.12, "straight beneath": "Si, 5.8 down", "neighbours": {"Si": "1 at 2.37, 1 at 2.50, 1 at 2.56", "La": "1 at 2.98"}}, {"part": "La adatom", "height over the top": 1.36, "straight beneath": "Si, 9.8 down", "neighbours": {"Si": "2 at 2.98, 1 at 3.02, 1 at 3.05, 1 at 3.25"}}], "the parts' distances from each other": [3.91, 5.54, 2.98], "its vibrations' entropy over form 1's, in k": -0.6, "its share of these defects at 300 °C": 0.03}}, {"form": 5, "energy, eV": {"r²SCAN": 0.21, "PBEsol": 0.08, "RPBE": 0.11}, "in r²SCAN": {"parts": [{"part": "La on Si's site", "site's depth under the top": 0.0}, {"part": "Si adatom", "height over the top": 1.33, "straight beneath": "no atom", "neighbours": {"Si": "1 at 2.35, 1 at 2.40, 1 at 2.93", "La": "1 at 3.01"}}], "the parts' distances from each other, from an antisite's lattice site": [3.33], "other atoms far off any site, with that distance": [["La", 0.96]], "its vibrations' entropy over form 1's, in k": 0.1, "its share of these defects at 300 °C": 0.01}}, {"form": 6, "energy, eV": {"r²SCAN": 0.39, "PBEsol": 0.48, "RPBE": 0.38}, "in r²SCAN": {"parts": [{"part": "La on Si's site", "site's depth under the top": 0.0}, {"part": "Si adatom", "height over the top": 0.95, "straight beneath": "no atom", "neighbours": {"Si": "1 at 2.32, 1 at 2.43", "La": "1 at 3.21"}}], "the parts' distances from each other, from an antisite's lattice site": [3.88], "other atoms far off any site, with that distance": [["La", 0.97], ["Si", 0.83]]}}, {"form": 7, "energy, eV": {"r²SCAN": 0.39, "PBEsol": 0.43, "RPBE": 0.33}, "in r²SCAN": {"parts": [{"part": "La on Si's site", "site's depth under the top": 0.0}, {"part": "Si adatom", "height over the top": 1.46, "straight beneath": "no atom", "neighbours": {"Si": "1 at 2.35, 1 at 2.48, 1 at 2.50", "La": "1 at 2.92"}}], "the parts' distances from each other, from an antisite's lattice site": [2.99], "other atoms far off any site, with that distance": [["La", 1.14], ["Si", 0.9]]}}, {"form": 8, "energy, eV": {"r²SCAN": 0.43, "PBEsol": 0.32, "RPBE": 0.3}, "in r²SCAN": {"parts": [{"part": "La adatom", "height over the top": 1.85, "straight beneath": "Si, 7.2 down", "neighbours": {"Si": "1 at 2.82, 2 at 3.04, 2 at 3.08, 1 at 3.50"}}]}}, {"form": 9, "energy, eV": {"r²SCAN": 0.63, "PBEsol": 0.4, "RPBE": 0.56}, "in r²SCAN": {"parts": [{"part": "La adatom", "height over the top": 1.27, "straight beneath": "Si, 5.0 down", "neighbours": {"Si": "1 at 2.85, 2 at 3.02, 1 at 3.28, 1 at 3.37"}}]}}, {"form": 10, "energy, eV": {"r²SCAN": 0.99, "PBEsol": 0.83, "RPBE": 0.79}, "in r²SCAN": {"parts": [{"part": "La adatom", "height over the top": 1.41, "straight beneath": "Si, 10.2 down", "neighbours": {"Si": "1 at 2.97, 2 at 2.99, 1 at 3.28", "La": "1 at 3.56"}, "moment": 0.39}], "other atoms far off any site, with that distance": [["Si", 0.74]]}}, {"form": 11, "energy, eV": {"r²SCAN": 1.05, "PBEsol": 1.08, "RPBE": 0.98}, "in r²SCAN": {"parts": [{"part": "La adatom", "height over the top": 1.36, "straight beneath": "Si, 9.8 down", "neighbours": {"Si": "1 at 3.00, 2 at 3.02, 1 at 3.08, 1 at 3.27"}}], "other atoms far off any site, with that distance": [["Si", 2.06], ["Si", 1.22], ["Si", 1.2]]}}], "hops, with energies likewise": [{"hop": 1, "from form": 3, "to form": 7, "moves": ["Si goes 1.28 Å"], "saddle, eV": {"r²SCAN": 0.45, "PBEsol": 0.45, "RPBE": 0.37}}, {"hop": 2, "from form": 2, "to form": 1, "moves": ["Si goes 3.41 Å, from Si's site to off the sites", "Si goes 2.46 Å, from off the sites to Si's site"], "saddle, eV": {"r²SCAN": 0.54, "PBEsol": 0.6, "RPBE": 0.49}}, {"hop": 3, "from form": 1, "to form": 6, "moves": ["Si goes 2.92 Å"], "saddle, eV": {"r²SCAN": 0.59, "PBEsol": 0.56, "RPBE": 0.55}, "note": "To within 0.15 Å, its saddle is also that of hop 4, and they share its rate in the diffusion."}, {"hop": 4, "from form": 6, "to form": 1, "moves": ["Si goes 1.83 Å", "Si goes 1.1 Å"], "saddle, eV": {"r²SCAN": 0.59, "PBEsol": 0.56, "RPBE": 0.55}, "note": "To within 0.15 Å, its saddle is also that of hop 3, and they share its rate in the diffusion."}, {"hop": 5, "from form": 7, "to form": 1, "moves": ["Si goes 2.63 Å"], "saddle, eV": {"r²SCAN": 0.65, "PBEsol": 0.66, "RPBE": 0.64}}, {"hop": 6, "from form": 8, "to form": 9, "moves": ["La goes 2.63 Å"], "saddle, eV": {"r²SCAN": 0.8, "PBEsol": 0.73, "RPBE": 0.76}}, {"hop": 7, "from form": 3, "to form": 8, "moves": ["Si goes 3.68 Å, from off the sites to Si's site", "La goes 2.56 Å", "Si goes 0.99 Å, from off the sites to Si's site"], "saddle, eV": {"r²SCAN": 0.94, "PBEsol": 0.93, "RPBE": 0.81}, "r²SCAN Vineyard prefactor from form 1, THz": 4.3, "note": "To within 0.15 Å, its saddle is also that of hops 8 and 9, and they share its rate in the diffusion."}, {"hop": 8, "from form": 7, "to form": 8, "moves": ["Si goes 3.07 Å, from off the sites to Si's site", "La goes 2.28 Å"], "saddle, eV": {"r²SCAN": 0.94, "PBEsol": 0.93, "RPBE": 0.81}, "r²SCAN Vineyard prefactor from form 1, THz": 4.4, "note": "To within 0.15 Å, its saddle is also that of hops 7 and 9, and they share its rate in the diffusion."}, {"hop": 9, "from form": 8, "to form": 2, "moves": ["Si goes 3.69 Å, from Si's site to off the sites", "La goes 2.68 Å", "Si swings aside and back"], "saddle, eV": {"r²SCAN": 0.94, "PBEsol": 0.93, "RPBE": 0.81}, "r²SCAN Vineyard prefactor from form 1, THz": 4.4, "note": "To within 0.15 Å, its saddle is also that of hops 7 and 8, and they share its rate in the diffusion."}, {"hop": 10, "from form": 11, "to form": 4, "moves": ["Si goes 1.86 Å, from off the sites to Si's site", "Si goes 1.21 Å, from off the sites to Si's site"], "saddle, eV": {"r²SCAN": 1.11, "PBEsol": 1.09, "RPBE": 1.02}}, {"hop": 11, "from form": 8, "to form": 10, "moves": ["La goes 2.78 Å", "Si swings aside and back"], "saddle, eV": {"r²SCAN": 1.17, "PBEsol": 1.05, "RPBE": 0.96}, "r²SCAN Vineyard prefactor from form 1, THz": 10.0}, {"hop": 12, "from form": 9, "to form": 10, "moves": ["La goes 2.89 Å"], "saddle, eV": {"r²SCAN": 1.22, "PBEsol": 0.99, "RPBE": 1.05}, "r²SCAN Vineyard prefactor from form 1, THz": 40.0}, {"hop": 13, "from form": 9, "to form": 4, "moves": ["Si goes 2.62 Å, from Si's site to Si's site", "Si goes 2.26 Å, from Si's site to off the sites"], "saddle, eV": {"r²SCAN": 1.24, "PBEsol": 1.2, "RPBE": 1.14}}], "directions": {"along [010]": {"the hops in one period of r²SCAN's route, each in some orientation and sense": [9, 2, 3, 4, 2, 9], "limiting hop": {"r²SCAN": 9, "PBEsol": 8, "RPBE": 7}, "migration barrier, eV": {"r²SCAN": 0.94, "PBEsol": 0.93, "RPBE": 0.81, "spread": "0.12 eV, or 14% of their mean size"}, "each method's limiting saddle over the plain La adatom on (101), eV": {"r²SCAN": 0.5, "PBEsol": 0.61, "RPBE": 0.51}, "activation energy, with its formation, eV": {"r²SCAN": 2.07, "PBEsol": 2.48, "RPBE": 1.99, "spread": "0.49 eV, or 23% of their mean size"}, "rates": {"r²SCAN unstable mode, i THz": 1.2, "r²SCAN Vineyard prefactor from form 1, in the fixed cell, THz": 4.4, "prefactor in a method with another limiting hop or lowest form, from r²SCAN's vibrations of those, as used, THz": {"PBEsol": 4.4, "RPBE": 8.3}, "log10 of the passages over one such saddle each way, per second, over the number of defects in the lowest form": {"100 °C": {"r²SCAN": 0.0, "PBEsol": 0.1, "RPBE": 2.0, "spread": 2.0}, "300 °C": {"r²SCAN": 4.4, "PBEsol": 4.5, "RPBE": 5.8, "spread": 1.4}, "400 °C": {"r²SCAN": 5.6, "PBEsol": 5.7, "RPBE": 6.8, "spread": 1.2}}}, "log10 of the defect's own diffusion coefficient at 300 °C, in cm²/s": {"r²SCAN": -11.0, "PBEsol": -10.6, "RPBE": -9.8}, "log10 of δD, in cm³/s": {"100 °C": {"r²SCAN": -38.8, "PBEsol": -42.9, "RPBE": -37.7, "spread": 5.2}, "300 °C": {"r²SCAN": -29.0, "PBEsol": -31.2, "RPBE": -28.3, "spread": 2.9}, "400 °C": {"r²SCAN": -26.3, "PBEsol": -27.9, "RPBE": -25.6, "spread": 2.3}}, "limiting saddle, in r²SCAN": {"moving atoms": [{"element": "Si", "off the straight line": 0.45, "neighbours": {"Si": "1 at 2.43, 1 at 2.44, 1 at 2.55, 1 at 2.61", "La": "1 at 2.88"}, "Bader charge": -0.36}, {"element": "La", "off the straight line": 0.86, "neighbours": {"Si": "1 at 2.88, 1 at 2.90, 1 at 2.92, 1 at 3.15, 1 at 3.17"}, "Bader charge": 1.46}, {"element": "Si", "off the straight line": 0.25, "neighbours": {"Si": "1 at 2.40, 1 at 2.48, 1 at 2.64, 1 at 2.78, 1 at 3.06"}, "Bader charge": -0.34}], "structure": {"elements, in order": "Si32La24Si64La17", "positions": [[4.3764, 1.552, 7.1868], [4.3764, 3.7763, 7.8976], [10.941, -9.5645, 8.229], [10.941, -7.3402, 8.9397], [8.7528, 1.552, 7.1868], [8.7528, 3.7763, 7.8976], [6.5646, 4.8135, 8.229], [6.5646, 7.0378, 8.9397], [10.941, 8.741, 7.1868], [2.1882, -3.4127, 7.8976], [8.7528, 12.0025, 8.229], [8.7528, 14.2268, 8.9397], [10.941, -5.637, 7.1868], [10.941, -3.4127, 7.8976], [8.7528, -2.3755, 8.229], [8.7528, -0.1512, 8.9397], [13.1292, 1.552, 7.1868], [13.1292, 3.7763, 7.8976], [10.941, 4.8135, 8.229], [10.941, 7.0378, 8.9397], [6.5646, -5.637, 7.1868], [6.5646, -3.4127, 7.8976], [4.3764, -2.3755, 8.229], [4.3764, -0.1512, 8.9397], [6.5646, 8.741, 7.1868], [15.3174, -3.4127, 7.8976], [13.1292, -2.3755, 8.229], [13.1292, -0.1512, 8.9397], [8.7528, -12.826, 7.1868], [8.7528, -10.6017, 7.8976], [6.5646, -9.5645, 8.229], [6.5646, -7.3402, 8.9397], [4.3764, 6.5917, 6.5], [2.1882, 1.9981, 9.6265], [4.3764, 5.2596, 10.6687], [8.7528, 6.5917, 6.5], [6.5646, 1.9981, 9.6265], [8.7528, 5.2596, 10.6687], [2.1882, -0.5973, 6.5], [8.7528, 9.1871, 9.6265], [2.1882, -1.9294, 10.6687], [10.941, -0.5973, 6.5], [8.7528, -5.1909, 9.6265], [10.941, -1.9294, 10.6687], [13.1292, 6.5917, 6.5], [10.941, 1.9981, 9.6265], [13.1292, 5.2596, 10.6687], [6.5646, -0.5973, 6.5], [4.3764, -5.1909, 9.6265], [6.5646, -1.9294, 10.6687], [15.3174, -0.5973, 6.5], [13.1292, -5.1909, 9.6265], [15.3174, -1.9294, 10.6687], [8.7528, -7.7863, 6.5], [15.3174, 1.9981, 9.6265], [8.7528, -9.1184, 10.6687], [4.3787, 0.2809, 11.3064], [4.3925, 2.5088, 12.0514], [2.2054, 3.4765, 12.3772], [10.933, -8.6704, 12.9638], [10.9736, -8.2129, 15.2685], [4.3834, 1.2245, 15.9352], [2.1668, 2.0439, 16.5584], [7.1939, -7.2324, 17.8207], [8.7529, 0.2829, 11.3113], [8.7483, 2.5142, 12.0562], [6.5723, 3.5138, 12.4167], [6.5628, 5.7319, 13.0928], [6.5433, 6.154, 15.5741], [8.7683, 1.1995, 15.8967], [6.5866, 1.9931, 16.6114], [4.1078, 6.8735, 16.7097], [10.9467, 7.4684, 11.3211], [10.9559, 9.6941, 12.0541], [8.7646, 10.6893, 12.4271], [8.7507, 12.9175, 13.0505], [8.7593, 13.3188, 15.4946], [10.9451, 8.3822, 15.8545], [8.8164, 9.1645, 16.6862], [15.3205, -0.4143, 16.6611], [10.9412, -6.8787, 11.3031], [10.9343, -4.6791, 12.0814], [8.7414, -3.7105, 12.4465], [8.7555, -1.4727, 13.0527], [8.756, -1.0678, 15.4852], [10.8309, -5.978, 15.9944], [8.6546, -5.2779, 16.8899], [6.5538, -0.4049, 16.6645], [13.1286, 0.2843, 11.3058], [13.1315, 2.5137, 12.0565], [10.9363, 3.5027, 12.4237], [10.9369, 5.7219, 13.0682], [10.9081, 6.1123, 15.4991], [13.1258, 1.2149, 15.9012], [10.9454, 1.9662, 16.6587], [8.7569, 6.7511, 16.6572], [6.5662, -6.917, 11.3118], [6.5604, -4.7018, 12.0815], [4.3829, -3.7053, 12.4358], [4.3711, -1.4646, 13.0506], [4.357, -1.032, 15.4949], [6.5447, -5.9763, 15.8441], [4.3279, -5.1246, 16.6033], [2.1804, -0.3739, 16.6884], [6.5681, 7.4684, 11.3195], [6.5718, 9.6974, 12.064], [13.1332, -3.69, 12.4032], [13.1359, -1.4687, 13.0505], [13.1486, -1.0467, 15.48], [6.6443, 8.4178, 15.9719], [13.1502, -5.1269, 16.5034], [10.9491, -0.4307, 16.6497], [8.7532, -14.1048, 11.3055], [8.7519, -11.8704, 12.0182], [15.3109, 3.5013, 12.3987], [6.5804, -8.6573, 13.0601], [6.7029, -8.3279, 15.5665], [8.7352, -13.1765, 15.9149], [15.3117, 1.9957, 16.6203], [13.6346, 6.9214, 17.0655], [2.1926, 0.6936, 13.6282], [4.4085, 4.0089, 14.889], [6.5648, 0.6878, 13.6302], [8.7201, 4.0268, 14.9268], [8.7576, 7.8871, 13.6394], [2.1982, -3.1527, 14.9136], [8.739, -6.5135, 13.7192], [10.9927, -3.1356, 14.9325], [10.9428, 0.6926, 13.6302], [13.1401, 4.0284, 14.9086], [4.4046, -6.5367, 13.6708], [6.5402, -3.1219, 14.9571], [13.1205, -6.4904, 13.645], [15.3063, -3.1624, 14.921], [15.3153, 0.6922, 13.6258], [8.7811, -10.4399, 14.7522], [1.233, 6.4728, 17.9945]]}}}, "across [010]": {"the hops in one period of r²SCAN's route, each in some orientation and sense": [12, 11, 6], "limiting hop": {"r²SCAN": 12, "PBEsol": 11, "RPBE": 12}, "migration barrier, eV": {"r²SCAN": 1.22, "PBEsol": 1.05, "RPBE": 1.05, "spread": "0.17 eV, or 16% of their mean size"}, "form 1 isn't on this route, whose barrier from its own lowest form is, in eV": {"r²SCAN": 0.79, "PBEsol": 0.73, "RPBE": 0.74}, "activation energy, with its formation, eV": {"r²SCAN": 2.36, "PBEsol": 2.61, "RPBE": 2.23, "spread": "0.38 eV, or 16% of their mean size"}, "rates": {"r²SCAN unstable mode, i THz": 1.3, "r²SCAN Vineyard prefactor from form 1, in the fixed cell, THz": 40.0, "prefactor in a method with another limiting hop or lowest form, from r²SCAN's vibrations of those, as used, THz": {"PBEsol": 10.0, "RPBE": 77.0}, "log10 of the passages over one such saddle each way, per second, over the number of defects in the lowest form": {"100 °C": {"r²SCAN": -2.9, "PBEsol": -1.2, "RPBE": -0.2, "spread": 2.7}, "300 °C": {"r²SCAN": 2.9, "PBEsol": 3.8, "RPBE": 4.7, "spread": 1.8}, "400 °C": {"r²SCAN": 4.5, "PBEsol": 5.1, "RPBE": 6.1, "spread": 1.6}}}, "log10 of the defect's own diffusion coefficient at 300 °C, in cm²/s": {"r²SCAN": -12.1, "PBEsol": -11.1, "RPBE": -10.3}, "log10 of δD, in cm³/s": {"100 °C": {"r²SCAN": -41.0, "PBEsol": -43.8, "RPBE": -39.0, "spread": 4.8}, "300 °C": {"r²SCAN": -30.1, "PBEsol": -31.7, "RPBE": -28.7, "spread": 3.0}, "400 °C": {"r²SCAN": -27.1, "PBEsol": -28.3, "RPBE": -25.9, "spread": 2.4}}, "limiting saddle, in r²SCAN": {"moving atoms": [{"element": "La", "off the straight line": 0.21, "neighbours": {"Si": "1 at 2.89, 1 at 3.07, 1 at 3.16, 1 at 3.36", "La": "1 at 3.51"}, "Bader charge": 1.38, "moment": 0.38}], "structure": {"elements, in order": "Si32La24Si64La17", "positions": [[4.3764, 1.552, 7.1868], [4.3764, 3.7763, 7.8976], [10.941, -9.5645, 8.229], [10.941, -7.3402, 8.9397], [8.7528, 1.552, 7.1868], [8.7528, 3.7763, 7.8976], [6.5646, 4.8135, 8.229], [6.5646, 7.0378, 8.9397], [10.941, 8.741, 7.1868], [2.1882, -3.4127, 7.8976], [8.7528, 12.0025, 8.229], [8.7528, 14.2268, 8.9397], [10.941, -5.637, 7.1868], [10.941, -3.4127, 7.8976], [8.7528, -2.3755, 8.229], [8.7528, -0.1512, 8.9397], [13.1292, 1.552, 7.1868], [13.1292, 3.7763, 7.8976], [10.941, 4.8135, 8.229], [10.941, 7.0378, 8.9397], [6.5646, -5.637, 7.1868], [6.5646, -3.4127, 7.8976], [4.3764, -2.3755, 8.229], [4.3764, -0.1512, 8.9397], [6.5646, 8.741, 7.1868], [15.3174, -3.4127, 7.8976], [13.1292, -2.3755, 8.229], [13.1292, -0.1512, 8.9397], [8.7528, -12.826, 7.1868], [8.7528, -10.6017, 7.8976], [6.5646, -9.5645, 8.229], [6.5646, -7.3402, 8.9397], [4.3764, 6.5917, 6.5], [2.1882, 1.9981, 9.6265], [4.3764, 5.2596, 10.6687], [8.7528, 6.5917, 6.5], [6.5646, 1.9981, 9.6265], [8.7528, 5.2596, 10.6687], [2.1882, -0.5973, 6.5], [8.7528, 9.1871, 9.6265], [2.1882, -1.9294, 10.6687], [10.941, -0.5973, 6.5], [8.7528, -5.1909, 9.6265], [10.941, -1.9294, 10.6687], [13.1292, 6.5917, 6.5], [10.941, 1.9981, 9.6265], [13.1292, 5.2596, 10.6687], [6.5646, -0.5973, 6.5], [4.3764, -5.1909, 9.6265], [6.5646, -1.9294, 10.6687], [15.3174, -0.5973, 6.5], [13.1292, -5.1909, 9.6265], [15.3174, -1.9294, 10.6687], [8.7528, -7.7863, 6.5], [15.3174, 1.9981, 9.6265], [8.7528, -9.1184, 10.6687], [4.3815, 0.2613, 11.3095], [4.353, 2.4926, 11.9887], [2.1342, 3.5072, 12.3481], [10.8835, -8.6374, 12.9984], [10.8476, -8.2818, 15.4407], [4.4389, 1.4176, 16.0683], [2.1756, 2.1224, 16.6017], [8.6973, -7.609, 16.6743], [8.763, 0.2805, 11.3153], [8.7646, 2.5049, 12.0491], [6.5636, 3.4855, 12.36], [6.5511, 5.6899, 13.0623], [6.4467, 5.9788, 15.5394], [8.9843, 1.1714, 15.9027], [6.8554, 1.8573, 16.6688], [4.2324, 6.6323, 16.6398], [10.9297, 7.4738, 11.3251], [10.9463, 9.7005, 12.0816], [8.7682, 10.6791, 12.4582], [8.7946, 12.9119, 13.0774], [8.8286, 13.3158, 15.5243], [10.8843, 8.3784, 15.9249], [8.6733, 8.9704, 16.859], [15.3825, -0.47, 16.6473], [10.939, -6.8896, 11.2998], [10.9432, -4.6786, 12.0741], [8.7525, -3.6813, 12.4194], [8.7584, -1.4619, 13.065], [8.7932, -1.0971, 15.4894], [10.9126, -6.0313, 15.9493], [8.7455, -5.1996, 16.6294], [6.656, -0.4989, 16.6779], [13.1383, 0.278, 11.31], [13.1402, 2.5054, 12.057], [10.9572, 3.496, 12.4221], [10.9339, 5.719, 13.0683], [10.9279, 6.1008, 15.5112], [13.1505, 1.1495, 15.8738], [11.074, 1.8574, 16.8516], [8.5167, 6.5808, 16.7299], [6.5624, -6.8923, 11.3089], [6.5557, -4.6646, 12.066], [4.3778, -3.6562, 12.4374], [4.4012, -1.4258, 13.1008], [4.416, -0.9016, 15.5723], [6.5586, -5.9757, 15.9449], [4.3287, -5.1859, 16.5458], [2.2447, -0.2989, 16.7497], [6.5699, 7.4627, 11.3239], [6.5824, 9.6827, 12.0769], [13.1476, -3.7156, 12.4263], [13.1496, -1.4915, 13.0532], [13.1896, -1.1277, 15.4819], [6.5554, 8.2856, 15.9295], [13.1217, -5.3521, 16.7678], [11.0262, -0.5316, 16.6595], [8.7585, -14.1077, 11.3165], [8.7321, -11.8813, 12.05], [15.3124, 3.5028, 12.4207], [6.5553, -8.6427, 13.042], [6.5338, -8.2337, 15.4844], [8.7532, -13.1713, 15.9411], [15.302, 1.9281, 16.6645], [13.0632, 6.7822, 16.6555], [2.2205, 0.7393, 13.6722], [4.2384, 4.0417, 14.5616], [6.5849, 0.7249, 13.6707], [8.7434, 4.0003, 14.8692], [8.7328, 7.8475, 13.7051], [2.2985, -3.1291, 14.9445], [8.7373, -6.4815, 13.6359], [10.9582, -3.2021, 14.935], [10.9788, 0.6813, 13.6467], [13.1499, 4.0219, 14.9085], [4.372, -6.4949, 13.6221], [6.5375, -3.1647, 14.9384], [13.1358, -6.517, 13.677], [15.3703, -3.195, 14.9451], [15.3331, 0.6707, 13.6419], [8.7024, -10.3635, 14.9033], [5.4404, 4.0848, 17.854]]}}}}, "in a cell of 85 sites, which isn't used": {"effective formation energy, eV": {"r²SCAN": 1.13, "PBEsol": 1.46, "RPBE": 1.16}, "migration barrier, eV": {"along [010]": {"r²SCAN": 1.01, "PBEsol": 1.07, "RPBE": 0.89}, "across [010]": {"r²SCAN": 1.29, "PBEsol": 1.18, "RPBE": 1.12}}}, "for reference, copper's adatom on (111), calculated alike": {"migration barrier, eV": {"r²SCAN": 0.05, "PBEsol": 0.05, "RPBE": 0.05}, "activation energy, with its formation, eV": {"r²SCAN": 0.94, "PBEsol": 0.99, "RPBE": 0.75}}, "doubts": ["Some of these results are doubtful; see the notes after them."], "notes_on_the_results": {"doubts": ["The potential's search left paths untried or unsettled that might be lower.", "The search found other magnetic states, lower by up to 0.03 eV in r²SCAN. Their energies are used, but their structures weren't relaxed again. r²SCAN tends to overstate metals' magnetism.", "In r²SCAN the Si vacancy on (101) forms for under 0.15 eV, so in equilibrium this face wouldn't stay in this form."]}, "run_times": ["r²SCAN relaxation of the crystal, and its stresses in each functional, in the DFT code (6 atoms): 198 s on 16 vCPUs (AMD EPYC).", "r²SCAN relaxation of the clean face in the DFT code (17 atoms): 10 s on 16 vCPUs (AMD EPYC 9R45).", "r²SCAN relaxation, 25 runs (85 to 137 atoms): 9 to 15 s each on one H100.", "r²SCAN single point, with a search for lower electronic states, in the DFT code, 40 runs (85 to 137 atoms): 18 to 82 s each on one H100.", "PBEsol single point, with a search for lower electronic states, in the DFT code, 36 runs (85 to 137 atoms): 15 to 22 s each on one H100.", "RPBE single point, with a search for lower electronic states, in the DFT code, 38 runs (85 to 137 atoms): 15 to 33 s each on one H100.", "r²SCAN vibrations in the DFT code (85 atoms): 56 s on one H100.", "search for forms and paths on a learned potential, 2 runs (86 to 137 atoms): 4,622 to 5,985 s each on 16 vCPUs (AMD EPYC).", "r²SCAN single points on proposed structures in the DFT code, 9 runs (86 to 137 atoms): 14 to 20 s each on one H100.", "r²SCAN single points on proposed structures in the DFT code, 6 runs (86 atoms): 86 to 266 s each on 16 vCPUs (AMD EPYC, Intel Xeon).", "r²SCAN relaxation, 10 runs (86 atoms): 48 to 312 s each on 16 vCPUs (AMD EPYC, Intel Xeon, Intel Xeon 6975P-C).", "r²SCAN climbing-image elastic band in the DFT code, 35 runs (86 to 137 atoms): 20 to 89 s each on one H100.", "r²SCAN vibrations, for some of the atoms, in the DFT code, 40 runs (86 to 137 atoms): 79 to 222 s each on one H100.", "PBEsol single point, with a search for lower electronic states, in the DFT code, 11 runs (86 atoms): 172 to 820 s each on 16 vCPUs (AMD EPYC, Intel Xeon, Intel Xeon 6975P-C).", "RPBE single point, with a search for lower electronic states, in the DFT code, 9 runs (86 atoms): 224 to 1,226 s each on 16 vCPUs (AMD EPYC, Intel Xeon).", "r²SCAN single point, with a search for lower electronic states, in the DFT code, 7 runs (86 atoms): 317 to 1,201 s each on 16 vCPUs (AMD EPYC, Intel Xeon).", "r²SCAN vibrations, for some of the atoms, in the DFT code, 14 runs (86 atoms): 1,845 to 6,248 s each on 16 vCPUs (AMD EPYC, Intel Xeon).", "RPBE single point, with a search for lower electronic states, in the DFT code, in which at least one calculation stopped for want of memory (136 atoms): 291 s on 16 vCPUs (AMD EPYC).", "r²SCAN vibrations in the DFT code (136 atoms): 3,155 s on 16 vCPUs (AMD EPYC).", "search for forms and paths on a learned potential (137 atoms): 3,734 s on 32 vCPUs (AMD EPYC)."]}